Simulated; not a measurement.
{"formula": "V4MoRu", "space_group": "P4/mmm", "property": "plasma frequency and Fermi velocity", "method": {"name": "r²SCAN", "program": "The DFT code and BoltzTraP2 26.3.1", "known_error": "In our tests on 28 metals, its plasma frequencies missed the measured ones by 13% in the median and were mostly too high, most of all in the magnets Fe and FeSn, at 1.7 and 2.6 times the measured."}, "notes": ["BoltzTraP2 interpolated the bands from 234 irreducible k-points. The sums over the Fermi surface are at 300 K, without spin–orbit coupling. The plasma frequency is Drude's, unscreened. All electrons are taken to have one mean free path λ, which isn't calculated. Correlations that make electrons heavier are left out."], "structure": {"cell": {"a": 2.993, "c": 9.073}, "sites": [["V", "2g", 0, 0, 0.3344], ["V", "2h", 0.5, 0.5, 0.1694], ["Mo", "1a", 0, 0, 0], ["Ru", "1d", 0.5, 0.5, 0.5]], "relaxed_in": "r²SCAN", "starting_structure": "a calculated one from the Open Quantum Materials Database"}, "values": {"plasma_frequency_eV": 5.58, "rms_fermi_velocity_1e5_m_per_s": 6.03, "resistivity_times_mean_free_path_1e-16_ohm_m2": 10.1, "lowest_plasma_frequency_eV": 4.53, "highest_plasma_frequency_eV": 6.03, "resistivity_times_mean_free_path_along_best_axis_1e-16_ohm_m2": 8.63, "resistivity_times_mean_free_path_along_worst_axis_1e-16_ohm_m2": 15.3}, "ground_state": {"method": "r²SCAN", "program": "dft", "energy_above_hull_meV_per_atom": 10, "magnetic_order": "none"}, "notes_on_the_results": {"notes": ["The plasma frequency is 6.03 eV in the ab plane and 4.53 along c, with a root mean square of 5.58. On their own k-mesh, these sums have 0.44 states per eV and atom at the Fermi level.", "The resistivity times λ is 8.63 × 10⁻¹⁶ Ω m² in the ab plane and 15.3 along c, with a harmonic mean of 10.1."]}, "run_times": {"this_property": ["r²SCAN single point with band energies, 3 runs (6 atoms, 486 k-points): from 9 s (bands at 98 k-points) to 17 s (bands at 234 k-points) on 4 vCPUs (AMD EPYC), summing to 39 s.", "BoltzTraP2, band interpolation and Boltzmann transport, 2 runs (6 atoms, 8 bands): 7 s (98 irreducible k-points) and 8 s (234 irreducible k-points) on 4 vCPUs (AMD EPYC).", "Together these used 3.6 vCPU-minutes."]}}